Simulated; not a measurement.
{"property": "formation energy and charge levels of a defect in a 2D semiconductor or insulator", "host": "monolayer SnS (puckered)", "formula": "SnS", "defect": "Te on a site of S", "symbol": "Te_S", "series": ["Atoms on a site of S, in monolayer SnS, with what is put in changing", "Monolayers with Te on the site of an anion, with the host changing"], "method": "Plane-wave PAW DFT in our DFT code, on a free-standing monolayer that repeats only in its plane, with no symmetry and no vibrations. r²SCAN+rVV10 made 71 rough relaxations in a cell of 48 sites at one k-point, from different sites, remade bonds, random moves and net spins, and from the lowest neutral shapes among 120 relaxations in a learned potential. The search had no starts from the learned potential PET-MAD. In 3,051 other cases its starts gave a neutral form over 0.1 eV (4% of a typical gap) below the other first starts' in 1.0%, and such a form of another defect in 2.4%. That test covered only neutral states. r²SCAN+rVV10 relaxed the lowest few at each charge in the main cell of 100 sites at Γ, and HSE06, which has no dispersion here, relaxed the lowest few of those, and each charge's shape at the next. r²SCAN+rVV10 also tried HSE06's lowest. rev-vdW-DF2 relaxed only r²SCAN+rVV10's lowest, or failing that HSE06's. Each of these three functionals has its own lattice, which is held. Forces were brought under 0.025 eV/Å. The charges from −2 to +2 were tried. The screened hybrid is a single point on HSE06's structure. It is r²SCAN with a share of exact exchange that follows the sheet's calculated screening, from 10% at short range to 100% at long range. Spin–orbit coupling is only in the values that name it, which are single points with any moment along the normal. Each listed charge's lowest state in the main cell was tested by our DFT code's search for lower electronic states. A charged cell is corrected to a lone defect by our own form of the dielectric-slab correction (after Komsa and others, Phys. Rev. X 4, 031044), with r²SCAN+rVV10's static polarisabilities and the far atoms' potentials.", "lab_check_and_known_error": "This kind missed its lab check for levels, sites and ionisation energies, and passed it for the type of doping. The levels were measured by tunnelling in Mo and W dichalcogenides on substrates, while these sheets are free, and are themselves uncertain by 0.1 to 0.35 eV. With spin–orbit shifts added, HSE06's one-electron levels missed 21 measured depths by 0.30 eV on average (14% of the gap, against a mark of 10%), mostly by being shallower, and ordered 87% of clearly different pairs rightly. Its charge transition levels missed 12 by 0.29 eV (15%), the screened hybrid's by 0.27 (14%), and both ordered only 55% rightly. HSE06 had the measured type of doping in 24 of 26 cases, and the site, shape or spin in 10 of 14, some of them measured on thicker crystals, and two hosts' ionisation energies missed by 3% on average. Before doubtful measurements were set aside those were 25 of 29, 10 of 15 and, for three hosts, 6%. No formation energy was checked against a measurement. In r²SCAN+rVV10, and mostly in Mo and W dichalcogenides, a cell about twice as large moved formation energies and levels by 0.02 eV on average (under 1% of the mean energy or gap), though a shallow carrier's can move by 0.2. In that functional VASP repeated 49 formation energies to 0.02 eV on average (0.7% of their mean size), and 99 levels to under 0.01 eV (0.3% of the gap). In 59 cases from across this kind, a search with three times the starts found an HSE06 state that was over 0.1 eV lower (4% of a typical gap) at 10 of 195 charges, by up to 0.85 eV, though at none in a Mo or W dichalcogenide.", "definitions": "A defect counts as named while its guests stay near their sites and no other atom leaves its own by most of a bond. Other defects of the same atoms, such as swaps, weren't searched in full. Charge transition levels are thermodynamic, between the lowest shapes and spins found at each charge, and include the weakly screened energy of charging a sheet in vacuum. Of the band gaps, only the screened hybrid's and G₀W₀'s have that energy too, so a level just beyond another method's edge (a negative depth) can be inside a free sheet's gap. The screened hybrid's depths can be a few tenths of an eV too large, as its gap is mostly wider than G₀W₀'s and lacks spin–orbit coupling. A substrate or a dielectric would narrow the gap, and make donors and acceptors shallower. A carrier spreads over the cell if its mean weight on the outer half of the atoms is over 60% of that on all. A charge that is only such a carrier isn't counted, and a method that doesn't hold a charge has no value for its levels. A defect that is positive at mid-gap acts as a donor, and one that is negative as an acceptor, while a neutral one may still be a deep trap. There two charges are given where a level lies within 0.1 eV, and a neutral defect's spread carrier counts as given up. The screening length is 2π times the in-plane polarisability. One-electron levels are Kohn–Sham eigenvalues above that method's valence band, aligned by the far atoms with no charge correction. They're among the ten bands on either side of the last filled one, less those that spread over the cell. Without spin or spin–orbit coupling each holds two electrons. HSE06's solid reservoirs have r²SCAN+rVV10's cells, which are scaled to its own minimum unless they hold layers, chains or molecules. In a limit that is rich in one of the host's elements, the monolayer sets the other's, and no further compound is considered. A method in which the monolayer is unstable against its elements has no such limits. Heights count from the bent sheet, and nearest atoms are in Å from the defect's middle, with z along the normal. Moments are Hirshfeld's. A small v is a vacancy.", "notes": ["Te_S(+2) fits the model of its charge poorly, so its correction is less sure.", "At the charge -1, HSE06 didn't hold a further electron at the defect.", "At the charge -2, r²SCAN+rVV10 didn't hold a further electron at the defect.", "In HSE06 and the screened hybrid the charge +2 is stable over less than 0.15 eV, which is within the method's error."], "host_values": {"lattice_constants_Å": {"HSE06": [3.965, 4.439], "r²SCAN+rVV10": [3.959, 4.353], "rev-vdW-DF2": [4.053, 4.243]}, "bonds_in_HSE06_Å": {"Sn–S": [2.57, 2.66]}, "band_gap_eV": {"HSE06": 2.23, "screened hybrid": 3.08, "r²SCAN+rVV10": 1.87, "rev-vdW-DF2": 1.51, "r²SCAN+rVV10 with spin–orbit coupling": 1.79, "G₀W₀ from r²SCAN, on HSE06's structure": 3.07}, "valence_band_from_the_vacuum_eV": {"HSE06": -5.21, "screened hybrid": -5.67, "r²SCAN+rVV10": -4.95, "rev-vdW-DF2": -4.79, "r²SCAN+rVV10 with spin–orbit coupling": -4.96}, "static_screening_length_in_r²SCAN+rVV10_Å": 79.6, "carriers_trapped_by_the_perfect_sheet": {"about": "In the same cells and methods, the sheet with no defect was searched for a pair of holes or of electrons that traps itself, from joined atoms and broken bonds, and in HSE06 for a single carrier, from a few distortions. A positive depth means that they are lower trapped than in the band, and a negative one that the state is metastable. No barrier to trapping was calculated, and none of this was checked against a measurement.", "states": [{"carriers": "an electron", "structure_in_HSE06": "Of the host's atoms, these have drawn together: S–Sn from 3.37 to 2.67 Å. Of the host's atoms, these have drawn apart: S–Sn from 2.66 to 3.12 Å, S–Sn from 2.66 to 3.15 Å and S–Sn from 2.66 to 3.26 Å. The sheet bends by 0.3 Å across the cell. The largest moment is 0.31 μB, on Sn.", "transition": "(0/-1)", "below_the_conduction_band_eV": {"HSE06": -0.44, "screened hybrid": -0.01}}, {"carriers": "two electrons", "structure_in_HSE06": "Of the host's atoms, these have drawn together: S–Sn from 3.37 to 2.61 Å, S–Sn from 3.37 to 2.69 Å, S–Sn from 3.37 to 2.75 Å and Sn–Sn from 4.16 to 3.01 Å. Of the host's atoms, these have drawn apart: S–Sn from 2.66 to 3.18 Å, S–Sn from 2.66 to 3.24 Å and S–Sn from 2.66 to 3.52 Å. The sheet bends by 0.4 Å across the cell.", "transition": "(0/-2)", "below_the_conduction_band_eV": {"HSE06": -0.16, "screened hybrid": 0.28, "r²SCAN+rVV10": -0.3}}, {"carriers": "a hole", "structure_in_HSE06": "No bond is made or broken. The sheet bends by 0.2 Å across the cell. The largest moment is 0.32 μB, on Sn.", "transition": "(+1/0)", "above_the_valence_band_eV": {"HSE06": -0.15, "screened hybrid": 0.23}}, {"carriers": "two holes", "structure_in_HSE06": "Of the host's atoms, these have drawn together: S–Sn from 3.37 to 2.60 Å (×2). Of the host's atoms, these have drawn apart: S–Sn from 2.66 to 3.47 Å (×2). The sheet bends by 0.5 Å across the cell.", "transition": "(+2/0)", "above_the_valence_band_eV": {"HSE06": -0.08, "screened hybrid": 0.26, "r²SCAN+rVV10": -0.36}}]}, "formation_energy_eV_per_formula_unit": {"HSE06": -0.82, "r²SCAN+rVV10": -0.77, "rev-vdW-DF2": -0.83}}, "formation_energy_when_neutral_eV": {"from solid Te (P3_121) and α-S": {"HSE06": 0.58, "r²SCAN+rVV10": 0.76, "rev-vdW-DF2": 0.77}, "on the two limits": "They are lower bounds, since a guest's own compounds with the host's elements may form first, which can raise them by several eV.", "Sn-rich, with Te from solid Te (P3_121)": {"HSE06": -0.24, "r²SCAN+rVV10": -0.01, "rev-vdW-DF2": -0.06}, "S-rich, with Te from solid Te (P3_121)": {"HSE06": 0.58, "r²SCAN+rVV10": 0.76, "rev-vdW-DF2": 0.77}}, "charge_with_the_Fermi_level_at_mid_gap": {"HSE06": "0", "screened hybrid": "0", "r²SCAN+rVV10": "0", "rev-vdW-DF2": "0"}, "charges_stable_within_the_gap": {"HSE06": [2, 0], "screened hybrid": [2, 0]}, "charge_transition_levels": [{"transition": "(+2/+1)", "from_the_vacuum_eV": {"HSE06": -5.1, "screened hybrid": -5.23, "r²SCAN+rVV10": -5.27, "r²SCAN+rVV10 with spin–orbit coupling": -5.28}, "above_the_valence_band_eV": {"HSE06": 0.11, "screened hybrid": 0.44, "r²SCAN+rVV10": -0.32, "r²SCAN+rVV10 with spin–orbit coupling": -0.32}, "below_the_conduction_band_eV": {"HSE06": 2.12, "screened hybrid": 2.65, "r²SCAN+rVV10": 2.19, "r²SCAN+rVV10 with spin–orbit coupling": 2.1}, "notes_on_the_results": {"caution": ["In HSE06 and the screened hybrid the perfect sheet's own level for trapped holes is deeper than this one or within 0.2 eV of it, so in this step the defect holds them little better, if at all. In HSE06 the charge +1 is never the lowest (negative U)."]}}, {"transition": "(+1/0)", "caution": "Some of these results are doubtful; see the notes after them.", "from_the_vacuum_eV": {"HSE06": -5.17, "screened hybrid": -5.27, "r²SCAN+rVV10": -5.07, "r²SCAN+rVV10 with spin–orbit coupling": -5.08}, "above_the_valence_band_eV": {"HSE06": 0.04, "screened hybrid": 0.4, "r²SCAN+rVV10": -0.12, "r²SCAN+rVV10 with spin–orbit coupling": -0.12}, "below_the_conduction_band_eV": {"HSE06": 2.19, "screened hybrid": 2.68, "r²SCAN+rVV10": 1.99, "r²SCAN+rVV10 with spin–orbit coupling": 1.9}, "notes_on_the_results": {"caution": ["The defect overlaps its images, so this value depends on the cell's size. In r²SCAN+rVV10 it moves by -0.14 eV from Γ to the zone's boundary. In HSE06 and the screened hybrid the perfect sheet's own level for trapped holes is deeper than this one or within 0.2 eV of it, so in this step the defect holds them little better, if at all. In HSE06 the charge +1 is never the lowest (negative U)."]}}, {"transition": "(+2/0)", "from_the_vacuum_eV": {"HSE06": -5.13, "screened hybrid": -5.25, "r²SCAN+rVV10": -5.17, "rev-vdW-DF2": -5.06, "r²SCAN+rVV10 with spin–orbit coupling": -5.18}, "above_the_valence_band_eV": {"HSE06": 0.08, "screened hybrid": 0.42, "r²SCAN+rVV10": -0.22, "rev-vdW-DF2": -0.27, "r²SCAN+rVV10 with spin–orbit coupling": -0.22}, "below_the_conduction_band_eV": {"HSE06": 2.15, "screened hybrid": 2.66, "r²SCAN+rVV10": 2.09, "rev-vdW-DF2": 1.78, "r²SCAN+rVV10 with spin–orbit coupling": 2.0}, "notes_on_the_results": {"caution": ["In HSE06 and the screened hybrid the perfect sheet's own level for trapped holes is deeper than this one or within 0.2 eV of it, so in this step the defect holds them little better, if at all."]}}], "agreement_of_the_methods": "HSE06, r²SCAN+rVV10 and rev-vdW-DF2 agree on the sign of the formation energy from the elements, and span 0.19 eV, or 25% of the largest. HSE06, screened hybrid, r²SCAN+rVV10 and rev-vdW-DF2 agree on its charge at mid-gap. From the vacuum, the 3 functionals' (+2/+1) levels span 0.17 eV, or 8% of HSE06's gap. From the vacuum, the 3 functionals' (+1/0) levels span 0.20 eV, or 9% of HSE06's gap. From the vacuum, the 4 functionals' (+2/0) levels span 0.19 eV, or 9% of HSE06's gap.", "states": [{"charge": 2, "method": "HSE06", "net_spin_μB": 0, "structure": "One Te lies 0.64 Å outwards and 0.35 Å sideways from a site of S, with 3 Sn at 2.76, 3.06 and 3.09 Å. Of the host's atoms, these have drawn together: S–Sn from 3.37 to 2.45 Å and S–Sn from 3.37 to 2.76 Å. Of the host's atoms, these have drawn apart: S–Sn from 2.66 to 3.75 Å. The sheet bends by 0.3 Å across the cell.", "Bader_charges_e": ["Te -0.50"], "one_electron_levels_in_the_gap_eV": {"HSE06": ["1.62: empty, 44% on Sn, 38% on S, 18% on Te"], "r²SCAN+rVV10 with spin–orbit coupling": ["0.88 (×2): empty"]}, "charge_correction_eV": 2.02, "nearest_atoms": ["Te 0.00 0.00 1.60", "Sn -0.19 -0.79 -1.35", "Sn 2.05 1.58 0.64", "Sn -2.46 1.86 1.47", "Sn -2.15 -3.03 1.51", "Sn 1.86 -3.09 1.47", "S -2.14 -2.47 -0.99", "S 1.81 -2.50 -1.06", "S -2.25 2.01 -1.10", "S 3.83 -0.09 0.89", "S -4.16 -0.16 1.11"], "next_states_found": [{"higher_by_eV": {"HSE06": 0.08}, "net_spin_μB": 0, "structure": "One Te lies 0.72 Å outwards and 0.62 Å sideways from a site of S, with 3 Sn at 2.78, 3.08 and 3.10 Å. From it, that site's other neighbours are 1 Sn at 3.65 Å. Of the host's atoms, these have drawn together: S–Sn from 3.37 to 2.77 Å. The sheet bends by 0.2 Å across the cell."}]}, {"charge": 1, "method": "HSE06", "net_spin_μB": 1, "structure": "One Te lies 0.60 Å outwards and 0.05 Å sideways from a site of S, with 3 Sn at 2.94, 2.98 and 3.01 Å.", "largest_moments_μB": ["Sn 0.24", "Te 0.20", "S 0.10", "S 0.06", "Sn 0.06"], "Bader_charges_e": ["Te -0.60"], "one_electron_levels_in_the_gap_eV": {"HSE06": ["0.68: down, empty, 43% on Sn, 39% on S, 18% on Te"], "r²SCAN+rVV10 with spin–orbit coupling": ["0.19: empty"]}, "charge_correction_eV": 0.51, "nearest_atoms": ["Te 0.00 0.00 1.69", "Sn 0.02 -0.49 -1.25", "Sn -2.12 1.97 1.17", "Sn 2.26 1.98 1.56", "Sn 2.01 -2.74 1.45", "Sn -2.01 -2.81 1.51", "S 2.01 -2.21 -1.04", "S -1.98 -2.22 -1.00", "S 2.05 2.23 -0.99", "S -1.93 2.24 -1.29"]}, {"charge": 0, "method": "HSE06", "net_spin_μB": 0, "structure": "One Te lies 0.50 Å outwards and 0.09 Å sideways from a site of S, with 3 Sn at 2.91 and 2.98 (×2) Å. The sheet bends by 0.2 Å across the cell.", "Bader_charges_e": ["Te -0.73"], "one_electron_levels_in_the_gap_eV": {"HSE06": [], "r²SCAN+rVV10 with spin–orbit coupling": []}, "nearest_atoms": ["Te 0.00 0.00 1.78", "Sn 0.00 -0.40 -1.10", "Sn 2.21 1.99 1.75", "Sn -2.21 1.99 1.75", "Sn -2.03 -2.72 1.62", "Sn 2.03 -2.72 1.62", "S 2.00 2.30 -0.79", "S -2.00 2.30 -0.79", "S 2.01 -2.14 -0.87", "S -2.01 -2.14 -0.87"]}], "lowest_neutral_shapes_of_the_search": [{"method": "r²SCAN+rVV10, roughly, in the small cell", "above_the_lowest_eV": 0.0, "net_spin_μB": 0, "structure": "One Te lies 0.45 Å outwards and 0.07 Å sideways from a site of S, with 4 Sn at 2.90, 2.98 (×2) and 3.32 Å."}, {"method": "r²SCAN+rVV10, roughly, in the small cell", "above_the_lowest_eV": 1.26, "net_spin_μB": 0, "structure": "One Sn lies 0.62 Å from the sheet's middle plane, in a hollow, with 2 S at 2.53 and 2.58 Å, 1 Te at 2.68 Å and 2 Sn at 2.94 and 3.33 Å. One Te lies 1.97 Å outwards and 0.96 Å sideways from a site of S, with 2 Sn at 2.68 and 2.94 Å. From it, that site's other neighbours are 1 Sn at 5.11 Å. A site of Sn is empty, and around it S–S is 3.63 Å, against 3.62 Å in the perfect sheet. Those two sites are 2.67 Å apart. The sheet bends by 0.3 Å across the cell."}], "run_times": ["r²SCAN+rVV10 single point in our DFT code (48 atoms): 20 s on 4 vCPUs (AMD EPYC).", "r²SCAN+rVV10 rough relaxations of the search, up to eight in turn, in our DFT code, 14 runs (48 atoms): 59 to 1,148 s each on 4 vCPUs (AMD EPYC, AMD EPYC 9755).", "relaxations with a learned potential, and not DFT (48 atoms): 7 s on one shared H100.", "r²SCAN+rVV10 single point in our DFT code, 5 runs (100 atoms): 27 to 141 s each on 16 vCPUs (AMD EPYC, AMD EPYC 9755).", "r²SCAN+rVV10 relaxation in our DFT code, 9 runs (100 atoms): 126 to 376 s each on 16 vCPUs (AMD EPYC 9755).", "HSE06 single point in our DFT code (100 atoms): 14 s on one H100.", "HSE06 relaxation in our DFT code, 10 runs (100 atoms): 12 to 25 s each on one H100.", "HSE06 search for a lower electronic state in our DFT code, 4 runs (100 atoms): 27 to 32 s each on one H100.", "r²SCAN+rVV10 search for a lower electronic state in our DFT code, 3 runs (100 atoms): 193 to 254 s each on 16 vCPUs (AMD EPYC 9755).", "screened hybrid single point in our DFT code (100 atoms): 29 s on one H100.", "screened hybrid single point with a search for a lower electronic state in our DFT code, 3 runs (100 atoms): 36 to 81 s each on one H100.", "rev-vdW-DF2 single point in our DFT code (100 atoms): 29 s on 16 vCPUs (AMD EPYC).", "rev-vdW-DF2 relaxation with a search for a lower electronic state in our DFT code, 3 runs (100 atoms): 77 to 272 s each on 16 vCPUs (AMD EPYC 9755).", "r²SCAN+rVV10 spin–orbit single point in our DFT code (100 atoms): 15 s on one H200.", "r²SCAN+rVV10 spin–orbit single point with a search for a lower electronic state in our DFT code, 3 runs (100 atoms): 12 to 38 s each on one H100."]}